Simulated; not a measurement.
{"formula": "ZrIrAs", "space_group": "F-43m", "property": "Pockels effect", "method": {"name": "r²SCAN perturbation theory for χ⁽²⁾, the Raman tensors, the Born charges and the vibrations at Γ, in a clamped cell at 0 K and at low optical frequency", "program": "The DFT code, with our own scripts for combining those by Veithen, Gonze and Ghosez's formula", "known_error": "The error of these figures isn't known, since our tests against measurement counted no such run."}, "notes": ["A direction in square brackets is a lattice vector's.", "The values leave out spin–orbit coupling.", "The remaining notes are on the crystal's structure and ground state.", "With spin–orbit coupling a gap in r²SCAN is usually too narrow, so it needn't be nearer the real one than the gap without."], "caution": "Some of these results are doubtful; see the notes after them.", "structure": {"cell": {"a": 6.123}, "sites": [["Zr", "4a", 0, 0, 0], ["Ir", "4c", 0.25, 0.25, 0.25], ["As", "4b", 0.5, 0.5, 0.5]], "relaxed_in": "r²SCAN", "starting_structure": "a calculated one from the Materials Project"}, "values": {"largest_r_pm_per_V": null, "largest_n3r_pm_per_V": null, "largest_n3r_over_the_permittivity_along_the_field_pm_per_V": null}, "ground_state": {"method": "r²SCAN", "program": "dft", "energy_above_hull_meV_per_atom": 0, "magnetic_order": "none"}, "notes_on_the_results": {"notes": ["This run failed a check, so its figures are only in these notes, as calculated, and aren't given as values. In r²SCAN the least direct gap is only 0.66 eV, under our limit of 0.7 eV, below which a response of third order depends strongly on the gap, and may not be converged.", "The electrons' response keeps r²SCAN's own gap, which is about 0.7 eV on its k-mesh, though a mesh can miss the band edges. The cell is clamped, as above its acoustic resonances, so the part that a piezoelectric strain adds is left out.", "r in pm/V, with its electrons' and its ions' parts in brackets, and x, y and z along a, b and c: r₄₁ = +4.95 (+6.72, −1.77), and symmetry gives the rest.", "The largest coefficient for any polarisation of the light and direction of the field is 5.72 pm/V, for light polarised along [111] and a field along [111]. The clamped permittivity along that field is 22.3.", "Of that coefficient, taken as positive, the electrons give +7.76 pm/V and the ions −2.04. The ions' largest parts come from the vibrations at 169 cm⁻¹ (−1.58 pm/V, with its kinetic energy 68% on As and 31% on Ir) and 220 cm⁻¹ (−0.46 pm/V, with 74% on Zr, 15% on Ir and 11% on As).", "The electrons' refractive index n at low frequency is 4.082. A field E changes the refractive index n by −n³rE/2.", "The product n³r reaches 389 pm/V, for about the same light and field as r.", "The ratio of n³r to the clamped permittivity along the field reaches 17.4 pm/V, for about the same light and field as r.", "The remaining notes are on the crystal's structure and ground state.", "At its size, the gap in r²SCAN is typically 20 to 40% too narrow, by our tests, and can be under half the real one."]}, "run_times": {"this_property": ["r²SCAN DFPT Raman tensors and χ⁽²⁾ with their ground state (3 atoms, 6×6×6 k-mesh, 10×10×10 k-mesh for the density and further k-points of its own for the field's response): 30 s on 16 vCPUs (AMD EPYC).", "r²SCAN DFPT Γ-point phonons, permittivity and Born charges with their ground state (3 atoms, 9×9×9 k-mesh, further k-points of its own for the field's response): 32 s on 4 vCPUs (Intel Xeon Platinum 8488C).", "Together these used 10 vCPU-minutes."]}}